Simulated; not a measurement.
{"fragment": "HfH(NH2)Cp", "formula": "HfC5H8N", "abbreviations": {"Cp": "cyclopentadienyl, C5H5"}, "face": "HfN(100)", "about": "Part of a network of reactions for the thermal atomic layer deposition of HfN on itself. The slab was cut from the crystal at rev-vdW-DF2's lattice (a = 4.529 Å), and is 6.9 Å thick, with its lowest 50% of atoms held and Hf and N outermost. In rev-vdW-DF2 it had the lowest surface energy of 6 endings with the film's own formula, of 6 low-index faces that aren't polar, each in its smallest cell. In rev-vdW-DF2's tests of this slab with Cl, CO and an adatom, a finer k-mesh than the energies' moved an energy of adsorption by up to 0.02 eV (1.1%), a wider cell (where the site was the same) by 0.01 eV (0.6%), and more held layers by 0.07 eV (3.0%), where the percentages are of those energies' mean size. Its low work function can bring the program's warning of density in the vacuum, but 7.5 Å more vacuum moved the energies of NH₃, NH₂ and Br by at most 0.001 eV (0.1% of their binding). Vibrations are taken on a rigid slab, so by the reduced mass the stretch of a bond to one of its N, other than H's, can be a quarter or more too low.", "method": "Plane-wave PAW DFT. rev-vdW-DF2 made the structures and vibrations, from starts that learned potentials proposed, and r²SCAN+rVV10, optB88-vdW and RPBE are single points on those structures. optB88-vdW is close kin to rev-vdW-DF2, so their agreement shows little, and RPBE has no dispersion, so it binds large fragments too weakly. A star marks what is adsorbed. Each fragment is alone in its cell on a clean face, where a film that grows is crowded and rough. Energies are electronic, with no zero-point energy unless they say so. The slab is Hf40N40, with its lowest 40 atoms held, in a cell of 1.03 nm² by 25 Å, with a dipole correction. Its k-mesh is 2×2 shifted for structures and 3×3 for energies, which are extrapolated from a Gaussian smearing of 0.2 eV. Each energy had a search for lower electronic states. rev-vdW-DF2's also tested for a magnet, and the other methods have spin only where it found one. Free molecules and solids were relaxed in rev-vdW-DF2 too, in cells and meshes of their own, and each method has one cutoff for them and the slab. Atoms count as bonded within 1.22 times the sum of their covalent radii plus 0.1 Å, and hollows of different stacking aren't told apart. Wavenumbers are with the slab held still, so by the reduced mass the stretch of a bond to one of its atoms is too low, by up to about half where that atom is much the lighter.", "search": "The learned potential PET-MAD relaxed 112 starts, which were made by docking it at random sites. It then tried 96 changes to the lowest. Another learned potential relaxed 144 more starts. DFT relaxed 4 of the proposed structures.", "known_errors": ["Against 9 binding energies of H, O and small molecules on Ru, Rh and Ir, derived from measurements, the mean absolute error was 0.33 eV (29% of the mean size) in rev-vdW-DF2, 0.49 (43%) in r²SCAN+rVV10, 0.33 (29%) in optB88-vdW and 0.29 (25%) in RPBE. In rev-vdW-DF2, all of them were too strong. RPBE's error is mostly that of NH₃ and two alkanes, which it binds too weakly or not at all. In rev-vdW-DF2, 7 differences between them of over 0.2 eV (0.61 on average) were 25% off, and 100% had the right sign. So rev-vdW-DF2 missed our pass mark (0.2 eV and 25%, with differences under 50% off and 85% right in sign). Trends between faces are barely tested. No measured case had a halogen, a precursor or a large ligand, or was on Mo or a compound.", "In all 26 whole reactions that were checked against tabulated enthalpies (of metal halides, carbonyls and RuO₄), all four methods put the way from the gaseous precursor to the film too far uphill, by a mean 1.6 to 1.9 eV a molecule (47% to 57% of the mean size). Their spread doesn't show this error, and how it's shared among the steps is unknown.", "A random 75 early fragments were searched again, about three times as hard and from another seed. In rev-vdW-DF2 that found a state over 0.1 eV lower (3% of a mean formation energy) in 6 of them, by at most 0.8 eV. The larger ones among them had had about 50 to 65 starts on PET-MAD, where later ones have 112."], "first_starts_that_became_something_else_on_PET-MAD": {"HfH2(cyclo[CCHCHCHCH])(NH2)*": 1, "HfH(cyclo[CHCHCHCHCHNH2])*": 1}, "formation_energy_eV": {"reaction": "Hf(solid) + 5 CH4(g) + NH3(g) → HfH(NH2)(Cp)* + 7.5 H2(g)", "rev-vdW-DF2": 1.89, "r²SCAN+rVV10": 2.09, "optB88-vdW": 1.64, "RPBE": 3.93, "range": "2.29 eV, 96% of their mean size (0.45 eV without RPBE)", "signs": "agree"}, "in_rev-vdW-DF2": {"bonded": "Hf to 4 Hf and 1 N; H to 1 Hf; N to 1 Hf", "bonds_to_the_slab_Å": {"Hf1–N(s)": [2.19], "Hf1–Hf(s)": [3.14, 3.16, 3.18, 3.21], "H12–Hf(s)": [2.01], "N13–Hf(s)": [2.28]}, "own_bonds_Å": {"Hf1–C2": 2.46, "Hf1–C4": 2.48, "C2–C4": 1.44, "Hf1–C6": 2.5, "C4–C6": 1.42, "Hf1–C8": 2.53, "C6–C8": 1.42, "Hf1–C10": 2.49, "C2–C10": 1.43, "C8–C10": 1.42, "Hf1–H12": 1.95, "Hf1–N13": 2.2}, "bader_charge_e": -0.33, "bader_charges_e": {"Hf1": 1.62, "C2": -0.27, "C4": -0.17, "C6": -0.17, "C8": -0.15, "C10": -0.14, "N13": -1.33}, "work_function_eV": {"clean": 2.87, "with_it": 2.79}, "d_band_centre_of_the_bonded_atoms_when_clean_eV": 1.44, "largest_move_of_a_slab_atom_Å": 0.14, "wavenumbers_cm-1": "49 66 71 82 89 125 132 259 268 291 341 452 472 551 590 596 609 646 728 758 773 804 826 849 863 971 985 1034 1047 1093 1104 1231 1325 1349 1402 1406 1423 1474 2994 3121 3132 3142 3146 3329 3414", "structure_Å": "Hf1 0.00 0.00 2.14; C2 0.87 2.19 2.85; H3 1.38 2.96 2.26; C4 -0.52 2.17 3.20; H5 -1.28 2.84 2.79; C6 -0.70 1.20 4.22; H7 -1.65 0.94 4.69; C8 0.56 0.62 4.52; H9 0.75 -0.16 5.25; C10 1.53 1.22 3.68; H11 2.59 0.99 3.66; H12 1.70 -0.94 1.92; N13 -0.95 -1.98 2.27; H14 -0.36 -2.71 2.70; H15 -1.87 -2.04 2.72; Hf(s) 2.09 -1.10 -0.04; Hf(s) -1.02 -2.12 0.00; Hf(s) 1.05 1.99 -0.07; Hf(s) -2.05 0.97 -0.04; N(s) 0.02 -0.10 -0.05"}, "run_times": ["a search for a fragment's poses with the learned potential PET-MAD (95 atoms): 1,066 s on 16 vCPUs (Intel Xeon).", "relaxations with a learned potential, and not DFT (95 atoms): 19 s on one shared H100.", "rev-vdW-DF2 relaxation of a slab, 5 runs (80 to 95 atoms): 41 to 586 s each on 16 vCPUs (AMD EPYC).", "rev-vdW-DF2 single point on a slab, with a search for lower electronic states, 3 runs (80 to 95 atoms): 50 to 641 s each on 16 vCPUs (AMD EPYC, Intel Xeon).", "r²SCAN+rVV10 single point on a slab, with a search for lower electronic states, 2 runs (80 to 95 atoms): 184 to 185 s each on 16 vCPUs (AMD EPYC).", "optB88-vdW single point on a slab, with a search for lower electronic states, 2 runs (80 to 95 atoms): 68 to 98 s each on 16 vCPUs (AMD EPYC).", "RPBE single point on a slab, with a search for lower electronic states, 2 runs (80 to 95 atoms): 60 to 72 s each on 16 vCPUs (AMD EPYC).", "rev-vdW-DF2 force constants of an adsorbate by finite differences in the DFT code, 3 runs (95 atoms): 486 to 1,628 s each on 16 vCPUs (AMD EPYC, Intel Xeon)."]}